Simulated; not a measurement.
{"formula": "Au8Sn", "space_group": "Immm", "property": "Mössbauer parameters", "of": {"nucleus": "119Sn"}, "method": {"name": "r²SCAN", "program": "dft", "known_error": "In our tests its isomer shifts missed 27 measured ones by 0.12 mm/s on average, and its splittings were typically a quarter off, and too large for tin(II)."}, "notes": ["The parameters are for atoms at rest. Velocities are for the γ ray of 23.87 keV. The splitting has the sign of eQVzz, for the excited level's tabulated quadrupole moment Q of −132 mb (Stone, IAEA, INDC(NDS)-0833, 2021).", "The isomer shift is against CaSnO₃ or SnO₂, from the density at the nucleus by a straight line that is fitted to the measured shifts of 27 sites. How well it ranks similar crystals hasn't been tested.", "Spin–orbit coupling is left out, which can move the gradients at and beside Au and Sn. In our tests it moved some heavy elements' by next to nothing, and Bi's in Bi₂Se₃ by over half."], "structure": {"cell": {"a": 4.193, "b": 8.789, "c": 8.847}, "sites": [["Au", "4g", 0, 0.3347, 0], ["Au", "4i", 0, 0, 0.335], ["Au", "8l", 0, 0.3318, 0.3319], ["Sn", "2a", 0, 0, 0]], "relaxed_in": "r²SCAN", "starting_structure": "a calculated one from the Alexandria database"}, "values": {"sites": {"Sn": {"isomer_shift_mm_per_s": 2.09, "quadrupole_splitting_mm_per_s": 0.07, "Vzz_1e21_V_per_m2": -0.79, "asymmetry": 0.57, "Vzz_axis": "along b (towards a neighbouring Au)"}}}, "ground_state": {"method": "r²SCAN", "program": "dft", "energy_above_hull_meV_per_atom": 41, "magnetic_order": "none"}, "notes_on_the_results": {"notes": ["At Sn, a coarser mesh of k-points changes the quadrupole splitting by 0.01 mm/s.", "By Löwdin's projections, Sn's valence shell holds 1.68 s and 2.96 p electrons, of which the p orbital along the axis of Vzz holds 1.00 electrons, and the two across it 0.98 each on average. These counts move charge from anions to cations, so they compare only between sites with like neighbours, and to about 0.03 electron. In our tests an imbalance of under 0.2 electron followed the gradient poorly. In a few test crystals an s electron was worth about +3.6 mm/s of shift, and a p electron −0.4.", "The remaining notes are on the crystal's structure and ground state.", "The crystal's structure is within 0.1 Å of space group I4/mmm."]}, "run_times": {"this_property": ["r²SCAN single point with electric field gradients, 2 runs (9 atoms): 17 s (1,215 k-points) and 24 s (2,560 k-points) on 16 vCPUs (AMD EPYC).", "r²SCAN single point (9 atoms, 576 k-points): 30 s on 4 vCPUs (AMD EPYC).", "Together these used 13 vCPU-minutes."]}}